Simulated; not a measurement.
{"conductor": "NiAl (CsCl type)", "boundary": "Σ7 (321)[-111] symmetric tilt boundary", "disorientation_deg": 38.2, "guest": "B as an interstitial", "series": ["The resistance that guests add to the Σ7 (321)[-111] symmetric tilt boundary of NiAl (CsCl type)", "The resistance that B adds to conductors' grain boundaries"], "method": "Landauer transmission at zero bias between two semi-infinite perfect crystals, from plane-wave PAW DFT in our DFT code, in r²SCAN, PBEsol and LAK (the meta-GGA of Lebeda, Aschebrock and Kümmel), all on one structure. The junction's potential comes from a slab of 133 atoms, with about 15 Å or more of each crystal, k-points that span 38 Å or more, a Gaussian smearing of 0.1 eV and no search for lower electronic states. Each crystal's potential comes from a bulk run of its own. The plane waves fade out smoothly around 480 eV in r²SCAN, 360 eV in PBEsol and 570 eV in LAK. The conductance per area, G, is averaged over the electrons' energies at 300 K, with the atoms at rest, and is summed over 660 inequivalent k-points in r²SCAN, which the program refined. With G₁ and G₂ the perfect crystals' ballistic conductances, the specific resistance is 1/G − (1/G₁ + 1/G₂)/2, a formula that takes the arriving electrons' directions to be randomised. 1 fΩ m² is 10⁻¹⁵ Ω m². Those sizes and methods are of the cell with 3.26 guests per nm². The clean boundary has the same cutoffs, in its own repeat.", "structure_found_by": "The clean boundary is flat, ordered and at 0 K. 787 trials on interatomic potentials, ranked by the learned potential PET-MAD, proposed its forms, at the crystal's own composition. r²SCAN relaxed the best in a periodic bicrystal, whose boundaries are about 13 Å apart, and this is the lowest that ended soundly, or the simplest that ties with it. It was then set between two perfect crystals at r²SCAN's lattice, which were held at the offset of that bicrystal's grains, and r²SCAN relaxed the 20 Å between them again, in a slab with about 7 Å or more of each. At 1.09 guests per nm², a learned potential proposed the guest's sites, r²SCAN relaxed 6 of them, and the lowest sound one was taken. Each denser cell starts from that site in a smaller repeat, with no new search, so it needn't be the lowest form at its coverage, and whether it would form wasn't calculated. Every cell was relaxed as a bicrystal with guests at one of its two boundaries, whose grains could part and slide, and then between perfect crystals as the clean one was. The guests are an ordered array, and not a random one. The dilute guest had no moment over 0.1 μB, so no cell has spin.", "tests": "On 15 ordered grain boundaries in 11 conductors, 25 Å of each crystal in the slab changed the resistance by at most 0.5%. Relaxing a region about 10 Å thicker around each of those boundaries changed its resistance by at most 2%. As a second code, SIESTA with TBtrans repeated 200 of our smaller ordered boundaries in PBEsol, on the same structures and by the same formula. Of those, 95 had a guest, and 183 were drawn at random. It gave no result on 2 more. Our DFT code's whole resistance differed from SIESTA's by a median 1.3%, and by at most 20%. In seven null tests, in which the guest was the host's own atom in a shaken supercell, the resistance came within 1.5% of the clean boundary's, and our margin for a real change is twice that. Without the refined run, what the guests add in the main method moved by a median 0.2% of the clean boundary's resistance, and by at most 3%, in 51 cells of 19 cases. A null test at copper's coherent twin was then 3.6% off, so without that run the margin is 7% at a boundary that reflects under a tenth.", "lab_check": "We found no usable measurement of what a known amount of an impurity adds to a boundary's resistance. On elemental metals' clean boundaries this method missed its lab check, as in earlier studies, since real polycrystals resisted up to several times as much.", "the_dilute_site": {"about": "In r²SCAN, PBEsol and RPBE, on r²SCAN's structures, scaled to each method's lattice, at a fixed length and at 0 K. A negative energy favours the boundary over the guest's lowest such site in the bulk. In 20 tests, twice the area moved such an energy by about 0.04 eV on average (3 to 6% of the mean size), and by 0.2 eV at most. The lab check above isn't of these energies.", "sort": "an added atom", "distance_from_the_boundary's_plane_A": 0.27, "segregation_energy_eV": {"r²SCAN": -2.81, "PBEsol": -2.72, "RPBE": -2.4}}, "by_coverage": [{"guests_per_nm2": 1.09, "guests'_spacing_along_their_rows_and_between_those_A": [9.1, 10.1], "doubts": ["Some of these results are doubtful; see the notes after them."], "results": {"r²SCAN": {"specific_resistance_fOhm_m2": 0.793, "conductance_per_fOhm_m2": 0.5712, "perfect_crystal's_ballistic_conductance_per_fOhm_m2": 1.04, "percent_of_channels_reflected": 45.3, "program's_estimate_of_the_k_sum's_error_in_the_conductance_percent": 0.7}, "PBEsol": {"specific_resistance_fOhm_m2": 0.761, "conductance_per_fOhm_m2": 0.5831, "perfect_crystal's_ballistic_conductance_per_fOhm_m2": 1.05, "percent_of_channels_reflected": 44.4, "program's_estimate_of_the_k_sum's_error_in_the_conductance_percent": 0.7}, "LAK": {"specific_resistance_fOhm_m2": 0.844, "conductance_per_fOhm_m2": 0.5548, "perfect_crystal's_ballistic_conductance_per_fOhm_m2": 1.04, "percent_of_channels_reflected": 46.8, "program's_estimate_of_the_k_sum's_error_in_the_conductance_percent": 0.7}}, "clean_boundary's_specific_resistance_fOhm_m2": {"r²SCAN": 0.739, "PBEsol": 0.709, "LAK": 0.79}, "added_resistance_fOhm_m2": {"r²SCAN": 0.053, "PBEsol": 0.051, "LAK": 0.053}, "added_as_percent_of_the_clean": {"r²SCAN": 7, "PBEsol": 7, "LAK": 7}, "agreement": "All 3 methods with a value have it raise the resistance, by 7%.", "in_r²SCAN": {"guest's_neighbours_within_1.25_times_its_shortest_bonds_A": {"Ni": [1.98, 1.98, 2.05], "Al": [2.21, 2.28, 2.31, 2.44, 2.45]}, "widening_over_the_clean_boundary_A": 0.07, "grains'_slide_from_the_start_A": 0.01, "largest_change_in_a_distance_under_3.5_A_from_the_start_A": 0.41, "guest's_Bader_charge_e": -1.56}, "notes_on_the_results": {"doubts": ["In r²SCAN and PBEsol and LAK this cell or the clean one lacks the second, refined self-consistent run, so their difference is less sure."]}}, {"guests_per_nm2": 3.26, "guests'_spacing_along_their_rows_and_between_those_A": [5.0, 6.2], "doubts": ["Some of these results are doubtful; see the notes after them."], "results": {"r²SCAN": {"specific_resistance_fOhm_m2": 0.667, "conductance_per_fOhm_m2": 0.6166, "perfect_crystal's_ballistic_conductance_per_fOhm_m2": 1.05, "percent_of_channels_reflected": 41.2, "program's_estimate_of_the_k_sum's_error_in_the_conductance_percent": 0.6}, "PBEsol": {"specific_resistance_fOhm_m2": 0.648, "conductance_per_fOhm_m2": 0.6252, "perfect_crystal's_ballistic_conductance_per_fOhm_m2": 1.05, "percent_of_channels_reflected": 40.5, "program's_estimate_of_the_k_sum's_error_in_the_conductance_percent": 0.6}, "LAK": {"specific_resistance_fOhm_m2": 0.695, "conductance_per_fOhm_m2": 0.6054, "perfect_crystal's_ballistic_conductance_per_fOhm_m2": 1.05, "percent_of_channels_reflected": 42.1, "program's_estimate_of_the_k_sum's_error_in_the_conductance_percent": 0.7}}, "clean_boundary's_specific_resistance_fOhm_m2": {"r²SCAN": 0.739, "PBEsol": 0.709, "LAK": 0.79}, "added_resistance_fOhm_m2": {"r²SCAN": -0.072, "PBEsol": -0.062, "LAK": -0.095}, "added_as_percent_of_the_clean": {"r²SCAN": -10, "PBEsol": -9, "LAK": -12}, "agreement": "All 3 methods with a value have it lower the resistance, by 9% to 12%.", "in_r²SCAN": {"guest's_neighbours_within_1.25_times_its_shortest_bonds_A": {"Ni": [1.99, 2.0, 2.05], "Al": [2.22, 2.3, 2.31, 2.4, 2.43]}, "widening_over_the_clean_boundary_A": 0.17, "grains'_slide_from_the_start_A": 0.1, "largest_change_in_a_distance_under_3.5_A_from_the_start_A": 0.15, "guest's_Bader_charge_e": -1.58}, "notes_on_the_results": {"doubts": ["In r²SCAN and PBEsol and LAK this cell or the clean one lacks the second, refined self-consistent run, so their difference is less sure."]}}], "the_boundary": {"about": "In r²SCAN, for the clean boundary in the periodic bicrystal. A bond joins unlike atoms within 3.1 Å. An atom is disturbed if its neighbours lie, as a root mean square, over a tenth of the shortest bond from their places in either grain.", "lattice_constants_A": [2.864, 2.864, 2.864], "energy_J_m2": 1.101, "excess_volume_A3_per_A2": 0.23, "repeat's_area_A2": 30.7, "the_boundary's_plane_is": "no mirror or glide plane", "disturbed_atoms_per_nm2": 52.1, "net_bonds_missing_per_nm2": 16.3, "shortest_distances_A": {"bicrystal": {"Al–Al": 2.64, "Al–Ni": 2.34, "Ni–Ni": 2.56}, "bulk": {"Al–Al": 2.86, "Al–Ni": 2.48, "Ni–Ni": 2.86}}}, "structure_at_3.26_guests_per_nm2": {"guest's_place_among_the_atoms_between_counted_from_0": 26, "repeat_in_the_plane_A": [[4.9602, 0.0, 0.0], [1.6534, 6.1864, 0.0]], "lower_crystal": {"fills_the_heights_below_A": 3.182, "vectors_A": [[-4.9602, 0.0, 0.0], [-1.6534, -6.1864, 0.0], [1.6534, 2.2094, 0.7654]], "atoms_A": [["Ni", 4.863, 4.338, 6.626], ["Al", 5.69, 4.78, 8.922]]}, "atoms_between_A": [["Al", 2.381, 1.687, 3.565], ["Ni", 4.861, 1.688, 3.566], ["Al", 4.042, 3.898, 4.336], ["Ni", 1.568, 3.893, 4.333], ["Al", 5.682, 6.104, 5.093], ["Ni", 3.199, 6.105, 5.089], ["Al", 0.721, 2.132, 5.863], ["Ni", 3.201, 2.14, 5.857], ["Ni", 4.868, 4.339, 6.646], ["Al", 2.387, 4.349, 6.648], ["Al", 2.351, 0.355, 7.369], ["Ni", 4.817, 0.363, 7.379], ["Al", 4.028, 2.58, 8.158], ["Ni", 1.547, 2.59, 8.156], ["Al", 5.716, 4.789, 8.959], ["Ni", 3.253, 4.775, 9.01], ["Ni", 3.125, 0.792, 9.622], ["Al", 0.687, 0.783, 9.617], ["Ni", 4.909, 3.023, 10.46], ["Al", 2.433, 3.023, 10.471], ["Ni", 1.716, 5.185, 11.318], ["Al", 4.14, 5.178, 11.398], ["Al", 4.041, 1.227, 11.787], ["Ni", 1.539, 1.25, 11.792], ["Al", 5.748, 3.32, 12.807], ["Ni", 3.274, 3.244, 12.875], ["B", 5.809, 5.606, 13.075], ["Al", 2.5, 0.969, 13.954], ["Ni", 4.987, 1.066, 13.979], ["Al", 2.431, 4.89, 14.595], ["Ni", 4.859, 4.781, 14.618], ["Ni", 3.375, 2.715, 15.473], ["Al", 0.873, 2.708, 15.536], ["Ni", 1.628, 0.461, 16.15], ["Al", 4.109, 0.47, 16.22], ["Ni", 1.665, 4.475, 16.965], ["Al", 4.132, 4.477, 16.996], ["Al", 2.483, 2.249, 17.739], ["Ni", 4.95, 2.256, 17.77], ["Ni", 3.3, 0.048, 18.519], ["Al", 0.826, 0.047, 18.503], ["Ni", 3.303, 4.025, 19.283], ["Al", 5.788, 4.028, 19.275], ["Ni", 1.644, 1.816, 20.034], ["Al", 4.126, 1.81, 20.05], ["Al", 4.134, 5.791, 20.81], ["Ni", 1.658, 5.786, 20.815], ["Al", 2.48, 3.575, 21.574], ["Ni", 4.961, 3.576, 21.573], ["Al", 0.829, 1.369, 22.339], ["Ni", 3.312, 1.368, 22.347], ["Al", 5.786, 5.345, 23.106], ["Ni", 3.305, 5.345, 23.099]], "upper_crystal": {"fills_the_heights_above_A": 23.489, "vectors_A": [[4.9602, 0.0, 0.0], [1.6534, 6.1864, 0.0], [-1.6534, -2.2094, 0.7654]], "atoms_A": [["Ni", 1.651, 1.811, 20.045], ["Al", 0.825, 1.369, 22.341]]}}, "run_times": ["r²SCAN relaxation between two leads, in our DFT code (88 atoms): 15 s on one H200.", "r²SCAN relaxation of a bicrystal and its third vector, in our DFT code (205 atoms): 26 s on one H100.", "r²SCAN relaxation of a bicrystal and its third vector, in our DFT code (204 atoms): 167 s on 32 vCPUs (AMD EPYC 9755).", "r²SCAN relaxation between two leads, in our DFT code, 2 runs (89 to 265 atoms): 230 to 1,002 s each on 32 vCPUs (Intel Xeon).", "r²SCAN transmission in our DFT code (397 atoms): 268 s on one H100.", "PBEsol transmission in our DFT code (397 atoms): 298 s on one H100.", "LAK transmission in our DFT code, 2 runs (133 to 397 atoms): 135 to 846 s each on one H100.", "r²SCAN transmission in our DFT code, 2 runs (132 to 133 atoms): 1,611 to 3,732 s each on 32 vCPUs (AMD EPYC 9755, Intel Xeon).", "PBEsol transmission in our DFT code, 2 runs (132 to 133 atoms): 556 to 1,324 s each on 32 vCPUs (AMD EPYC, Intel Xeon).", "LAK transmission in our DFT code (132 atoms): 3,815 s on 32 vCPUs (AMD EPYC 9755).", "r²SCAN relaxation of a bicrystal and its third vector, in our DFT code, 2 runs (68 to 69 atoms): 128 to 216 s each on 16 vCPUs (AMD EPYC 9755, Intel Xeon)."]}